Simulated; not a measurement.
{"formula": "Ag3B6O10I", "space_group": "Pnma", "property": "electric field gradients and quadrupole couplings", "method": {"name": "r²SCAN", "program": "dft", "known_error": "In our tests on 74 crystals, 83 quadrupole couplings of various elements lay typically 10% from the measured ones, and within 25% four times in five, though small ones can be far off."}, "notes": ["The gradients are for atoms at rest. Vzz is the tensor's principal value of largest size. A coupling is the size of eQVzz/h, for the isotope's tabulated quadrupole moment Q (Stone, IAEA, INDC(NDS)-0833, 2021). A site's number counts its element's sites in the structure's order.", "Spin–orbit coupling is left out, which can move the gradients at and beside I. In our tests it moved some heavy elements' by next to nothing, and Bi's in Bi₂Se₃ by over half.", "The remaining notes are on the crystal's structure and ground state.", "r²SCAN puts Cu's and Ag's filled d levels too high, so such a compound's gap is typically 0.8 to 1.5 eV too narrow, and can close."], "caution": "Some of these results are doubtful; see the notes after them.", "values": {"sites": {"Ag1": {"Vzz_1e21_V_per_m2": -7.33, "asymmetry": 0.53}, "Ag2": {"Vzz_1e21_V_per_m2": 8.22, "asymmetry": 0.9}, "B1": {"Vzz_1e21_V_per_m2": 0.74, "asymmetry": 0.04, "isotope": "11B", "quadrupole_coupling_size_MHz": 0.725, "highest_NQR_line_MHz": 0.363}, "B2": {"Vzz_1e21_V_per_m2": 2.62, "asymmetry": 0.1, "isotope": "11B", "quadrupole_coupling_size_MHz": 2.57, "highest_NQR_line_MHz": 1.29}, "B3": {"Vzz_1e21_V_per_m2": 0.71, "asymmetry": 0.37, "isotope": "11B", "quadrupole_coupling_size_MHz": 0.7, "highest_NQR_line_MHz": 0.358}, "B4": {"Vzz_1e21_V_per_m2": 2.39, "asymmetry": 0.17, "isotope": "11B", "quadrupole_coupling_size_MHz": 2.35, "highest_NQR_line_MHz": 1.18}, "O1": {"Vzz_1e21_V_per_m2": -11.1, "asymmetry": 0.85, "isotope": "17O", "quadrupole_coupling_size_MHz": 6.87, "highest_NQR_line_MHz": 1.86}, "O2": {"Vzz_1e21_V_per_m2": -13.0, "asymmetry": 0.09, "isotope": "17O", "quadrupole_coupling_size_MHz": 8.06, "highest_NQR_line_MHz": 2.41}, "O3": {"Vzz_1e21_V_per_m2": 8.0, "asymmetry": 0.66, "isotope": "17O", "quadrupole_coupling_size_MHz": 4.95, "highest_NQR_line_MHz": 1.39}, "O4": {"Vzz_1e21_V_per_m2": 8.42, "asymmetry": 0.68, "isotope": "17O", "quadrupole_coupling_size_MHz": 5.21, "highest_NQR_line_MHz": 1.45}, "O5": {"Vzz_1e21_V_per_m2": 8.57, "asymmetry": 0.28, "isotope": "17O", "quadrupole_coupling_size_MHz": 5.31, "highest_NQR_line_MHz": 1.57}, "O6": {"Vzz_1e21_V_per_m2": 8.76, "asymmetry": 0.47, "isotope": "17O", "quadrupole_coupling_size_MHz": 5.43, "highest_NQR_line_MHz": 1.57}, "I": {"Vzz_1e21_V_per_m2": 44.5, "asymmetry": 0.15, "Vzz_axis": "at 35° to its shortest bond (to Ag)", "isotope": "127I", "quadrupole_coupling_size_MHz": 740, "highest_NQR_line_MHz": 221}}}, "structure": {"cell": {"a": 12.815, "b": 9.752, "c": 8.418}, "sites": [["Ag", "4c", 0.1149, 0.25, 0.0232], ["Ag", "8d", 0.0507, 0.1085, 0.3151], ["B", "4c", 0.1698, 0.25, 0.6268], ["B", "4c", 0.4732, 0.25, 0.8126], ["B", "8d", 0.1946, 0.618, 0.309], ["B", "8d", 0.2344, 0.0137, 0.5615], ["O", "4c", 0.0771, 0.25, 0.7228], ["O", "4c", 0.2637, 0.25, 0.7387], ["O", "8d", 0.0808, 0.6296, 0.3268], ["O", "8d", 0.1751, 0.1273, 0.5254], ["O", "8d", 0.213, 0.5065, 0.2013], ["O", "8d", 0.2443, 0.5959, 0.4618], ["I", "4c", 0.4124, 0.25, 0.3617]], "relaxed_in": "r²SCAN", "starting_structure": "a measured one from the Crystallography Open Database"}, "ground_state": {"method": "r²SCAN", "program": "dft", "energy_above_hull_meV_per_atom": 0, "magnetic_order": "none"}, "notes_on_the_results": {"notes": ["By Löwdin's projections, I's p orbital along the axis of Vzz holds 1.57 electrons, and the two across it 1.84 each on average. These counts move charge from anions to cations, so they compare only between sites with like neighbours, and to about 0.03 electron. In our tests such counts followed large changes of a gradient, but not always those of about 10%.", "Where the asymmetry is near 1, Vzz's sign and axis say little."]}, "run_times": {"this_property": ["r²SCAN single point with electric field gradients (80 atoms, 54 k-points): 46 s on 16 vCPUs (Intel Xeon).", "r²SCAN single point (80 atoms, 54 k-points): 2.1 min on 16 vCPUs (Intel Xeon).", "Together these used 46 vCPU-minutes."]}}